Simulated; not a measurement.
{"formula": "Ba(XeF2)5(AsF6)2", "space_group": "Fmmm", "property": "phonon spectrum", "method": {"name": "harmonic phonons by finite displacements in r²SCAN", "program": "Our DFT code for the forces and phonopy 4.13 for the interpolation, with our own scripts for the force constants and sums", "known_error": "In our tests of r²SCAN, 11 of 136 crystals with a measured structure had an imaginary mode, and in 7 crystals whose lowest mode was at 20i to 73i cm⁻¹, VASP's lay within 9 cm⁻¹ of it."}, "notes": ["The LO–TO splitting is from Born charges and ε∞ found by perturbation theory in our DFT code with r²SCAN.", "The optical frequencies at Γ are without the shift of the longitudinal modes.", "The zone's boundary is listed only where a wave doubles the cell.", "A negative frequency is an imaginary one.", "Wavevectors q are in the reciprocal axes of the conventional cell.", "The values leave out spin–orbit coupling.", "The remaining notes are on the crystal's structure and ground state.", "The gap of a halide in r²SCAN is typically 25 to 35% too narrow, by our tests."], "caution": "Some of these results are doubtful; see the notes after them.", "structure": {"cell": {"a": 11.845, "b": 13.784, "c": 13.551}, "sites": [["Ba", "4a", 0, 0, 0], ["As", "8d", 0.25, 0, 0.25], ["Xe", "4b", 0, 0, 0.5], ["Xe", "8c", 0, 0.25, 0.25], ["Xe", "8e", 0.25, 0.25, 0], ["F", "8h", 0, 0.3543, 0], ["F", "16m", 0, 0.1772, 0.1209], ["F", "16n", 0.1295, 0, 0.1749], ["F", "16o", 0.189, 0.1139, 0], ["F", "32p", 0.1889, 0.0892, 0.3228]], "relaxed_in": "r²SCAN", "starting_structure": "a measured one from the Crystallography Open Database"}, "values": {"has_imaginary_modes": null, "highest_frequency_cm-1": 718, "optical_frequencies_at_gamma_cm-1": [9, 23, 27, 30, 34, 34, 37, 40, 40, 41, 43, 48, 51, 54, 59, 64, 65, 66, 68, 68, 71, 75, 76, 79, 80, 82, 83, 91, 94, 98, 109, 114, 122, 134, 135, 140, 142, 202, 203, 205, 217, 217, 217, 223, 223, 225, 232, 238, 240, 241, 242, 245, 253, 355, 355, 357, 357, 360, 362, 375, 379, 381, 384, 388, 395, 464, 480, 494, 497, 498, 502, 502, 507, 511, 523, 546, 567, 572, 573, 644, 658, 670, 670, 691, 692, 694, 694], "highest_longitudinal_frequency_at_gamma_cm-1": 718, "frequencies_at_zone_boundary_cm-1": {"q = (1, 0, 0)": [-9, 17, 23, 25, 25, 26, 27, 31, 44, 45, 48, 51, 51, 53, 54, 55, 55, 59, 63, 64, 66, 72, 72, 72, 76, 77, 79, 80, 82, 86, 87, 91, 94, 97, 111, 114, 132, 134, 135, 147, 205, 211, 213, 215, 224, 225, 226, 227, 229, 233, 238, 239, 240, 241, 245, 251, 355, 356, 356, 357, 360, 361, 378, 378, 381, 388, 389, 402, 480, 484, 489, 494, 495, 502, 504, 507, 525, 530, 547, 554, 568, 579, 644, 670, 670, 682, 690, 693, 702, 706], "q = (0, 1, 0)": [5, 14, 15, 28, 30, 30, 34, 38, 40, 43, 43, 47, 49, 52, 53, 56, 57, 59, 60, 61, 64, 65, 66, 70, 71, 82, 84, 85, 86, 88, 89, 94, 98, 105, 110, 113, 125, 134, 142, 142, 203, 203, 208, 220, 223, 226, 226, 235, 235, 236, 237, 237, 238, 239, 243, 243, 354, 356, 356, 356, 361, 362, 379, 381, 382, 389, 392, 400, 479, 480, 483, 494, 496, 502, 503, 508, 531, 539, 546, 569, 570, 587, 644, 658, 670, 670, 692, 696, 696, 718], "q = (1/2, 1/2, 1/2)": [16, 18, 20, 23, 24, 26, 29, 34, 36, 38, 42, 44, 46, 51, 51, 51, 56, 61, 62, 65, 65, 68, 69, 70, 73, 79, 80, 81, 84, 88, 91, 95, 100, 105, 115, 116, 130, 136, 138, 139, 207, 207, 207, 219, 221, 221, 227, 227, 232, 232, 238, 238, 241, 242, 246, 246, 355, 356, 356, 356, 361, 361, 379, 380, 385, 385, 393, 396, 478, 482, 492, 495, 499, 503, 504, 509, 516, 532, 551, 558, 571, 574, 652, 668, 670, 670, 693, 694, 700, 704], "q = (0, 0, 1)": [21, 26, 26, 27, 28, 29, 31, 32, 32, 33, 37, 39, 39, 41, 44, 54, 54, 55, 59, 59, 65, 67, 69, 72, 78, 80, 82, 84, 90, 91, 94, 100, 100, 113, 114, 122, 123, 129, 132, 141, 209, 211, 211, 218, 218, 225, 227, 231, 232, 235, 236, 238, 239, 242, 243, 243, 354, 356, 356, 358, 360, 361, 378, 382, 386, 387, 388, 397, 480, 480, 495, 497, 501, 503, 507, 512, 516, 519, 544, 554, 569, 576, 644, 670, 670, 681, 690, 692, 699, 711]}, "dispersion_cm-1": {"(ζ, 0, 0)": {"ζ = 0": [0, 0, 0, 9, 23, 27, 30, 35, 35, 37, 40, 41, 41, 43, 48, 54, 56, 59, 64, 65, 66, 68, 68, 72, 75, 76, 79, 81, 83, 83, 91, 94, 98, 114, 119, 121, 133, 135, 140, 141, 202, 205, 211, 217, 217, 223, 223, 225, 226, 233, 240, 241, 241, 242, 245, 253, 355, 355, 357, 357, 360, 362, 376, 379, 381, 384, 395, 398, 464, 480, 494, 497, 502, 502, 505, 507, 511, 523, 546, 567, 572, 573, 658, 660, 670, 670, 692, 694, 694, 704], "ζ = 1/2*": [-11, 13, 18, 25, 26, 28, 29, 29, 36, 39, 42, 45, 49, 49, 50, 50, 57, 64, 65, 66, 67, 68, 68, 71, 74, 75, 77, 77, 84, 86, 88, 96, 97, 106, 114, 117, 134, 135, 138, 142, 205, 206, 212, 217, 220, 224, 224, 226, 227, 233, 239, 240, 240, 241, 245, 252, 355, 356, 356, 357, 360, 361, 377, 379, 380, 386, 392, 400, 471, 480, 495, 495, 498, 501, 505, 508, 517, 527, 549, 556, 570, 576, 651, 670, 670, 672, 691, 693, 698, 705], "ζ = 1": [-9, 17, 23, 25, 25, 26, 27, 31, 44, 45, 48, 51, 51, 53, 54, 55, 55, 59, 63, 64, 66, 72, 72, 72, 76, 77, 79, 80, 82, 86, 87, 91, 94, 97, 111, 114, 132, 134, 135, 147, 205, 211, 213, 215, 224, 225, 226, 227, 229, 233, 238, 239, 240, 241, 245, 251, 355, 356, 356, 357, 360, 361, 378, 378, 381, 388, 389, 402, 480, 484, 489, 494, 495, 502, 504, 507, 525, 530, 547, 554, 568, 579, 644, 670, 670, 682, 690, 693, 702, 706]}, "(0, ζ, 0)": {"ζ = 0": [0, 0, 0, 9, 23, 27, 30, 34, 34, 40, 40, 40, 41, 43, 48, 51, 55, 59, 64, 65, 68, 68, 68, 71, 76, 78, 79, 81, 82, 83, 91, 98, 108, 109, 114, 121, 133, 135, 140, 141, 202, 203, 205, 217, 217, 223, 223, 223, 225, 232, 238, 240, 241, 243, 245, 253, 355, 355, 357, 357, 360, 362, 375, 379, 384, 388, 391, 395, 472, 480, 494, 497, 498, 502, 506, 507, 511, 546, 563, 567, 572, 573, 644, 658, 670, 670, 691, 692, 694, 718], "ζ = 1/2*": [6, 11, 14, 24, 25, 28, 32, 35, 36, 39, 39, 40, 46, 48, 50, 54, 59, 62, 65, 66, 67, 67, 68, 70, 71, 72, 74, 84, 85, 88, 92, 92, 102, 109, 116, 117, 129, 137, 139, 140, 202, 203, 206, 219, 224, 224, 225, 225, 228, 233, 237, 239, 241, 242, 244, 250, 355, 355, 357, 357, 361, 362, 379, 379, 383, 388, 392, 397, 476, 480, 491, 495, 496, 501, 506, 507, 522, 546, 548, 571, 571, 580, 644, 658, 670, 670, 693, 694, 694, 718], "ζ = 1": [5, 14, 15, 28, 30, 30, 34, 38, 40, 43, 43, 47, 49, 52, 53, 56, 57, 59, 60, 61, 64, 65, 66, 70, 71, 82, 84, 85, 86, 88, 89, 94, 98, 105, 110, 113, 125, 134, 142, 142, 203, 203, 208, 220, 223, 226, 226, 235, 235, 236, 237, 237, 238, 239, 243, 243, 354, 356, 356, 356, 361, 362, 379, 381, 382, 389, 392, 400, 479, 480, 483, 494, 496, 502, 503, 508, 531, 539, 546, 569, 570, 587, 644, 658, 670, 670, 692, 696, 696, 718]}, "(0, 0, ζ)": {"ζ = 0": [0, 0, 0, 9, 23, 27, 30, 34, 34, 37, 40, 40, 42, 43, 48, 51, 54, 59, 64, 66, 67, 68, 70, 71, 75, 76, 79, 81, 82, 83, 91, 94, 109, 114, 114, 121, 133, 135, 140, 141, 202, 203, 207, 217, 217, 217, 223, 224, 232, 233, 238, 241, 241, 242, 245, 253, 355, 355, 357, 357, 360, 362, 375, 381, 384, 385, 388, 396, 464, 494, 497, 498, 502, 502, 507, 508, 511, 523, 546, 567, 572, 573, 644, 669, 670, 670, 691, 694, 694, 710], "ζ = 1/6*": [-3, 6, 11, 12, 23, 26, 30, 35, 35, 36, 40, 40, 42, 43, 47, 50, 53, 60, 63, 66, 67, 67, 70, 73, 75, 76, 80, 80, 82, 85, 91, 94, 109, 112, 115, 122, 134, 134, 139, 142, 202, 204, 207, 217, 217, 217, 223, 224, 232, 233, 238, 241, 241, 242, 245, 253, 355, 355, 357, 357, 360, 362, 376, 381, 384, 385, 388, 396, 465, 494, 497, 499, 501, 502, 507, 508, 511, 522, 546, 566, 572, 573, 644, 670, 670, 670, 691, 694, 694, 710], "ζ = 1/2*": [10, 16, 18, 24, 26, 28, 29, 34, 34, 34, 39, 41, 41, 42, 43, 49, 51, 58, 63, 63, 65, 71, 72, 72, 73, 77, 80, 86, 87, 88, 91, 97, 105, 109, 115, 122, 132, 133, 133, 141, 207, 207, 208, 217, 218, 220, 225, 227, 232, 234, 237, 240, 241, 243, 244, 248, 354, 356, 356, 358, 360, 362, 377, 381, 385, 386, 388, 396, 467, 494, 496, 498, 500, 501, 507, 510, 515, 519, 545, 560, 571, 574, 644, 670, 670, 675, 690, 693, 697, 710], "ζ = 1": [21, 26, 26, 27, 28, 29, 31, 32, 32, 33, 37, 39, 39, 41, 44, 54, 54, 55, 59, 59, 65, 67, 69, 72, 78, 80, 82, 84, 90, 91, 94, 100, 100, 113, 114, 122, 123, 129, 132, 141, 209, 211, 211, 218, 218, 225, 227, 231, 232, 235, 236, 238, 239, 242, 243, 243, 354, 356, 356, 358, 360, 361, 378, 382, 386, 387, 388, 397, 480, 480, 495, 497, 501, 503, 507, 512, 516, 519, 544, 554, 569, 576, 644, 670, 670, 681, 690, 692, 699, 711]}}, "density_of_states": {"bin_width_cm-1": 40, "percent_of_modes": [11, 18, 10, 5, 0, 14, 4, 0, 4, 9, 0, 1, 8, 3, 3, 0, 4, 5], "percent_imaginary": 0.1}, "mean_frequency_cm-1": null, "zero_point_energy_meV_per_atom": null, "vibrational_entropy_J_per_K_mol_atoms": null, "isochoric_heat_capacity_J_per_K_mol_atoms": null}, "ground_state": {"method": "r²SCAN", "program": "our DFT code", "energy_above_hull_meV_per_atom": 0, "magnetic_order": "none"}, "notes_on_the_results": {"notes": ["The force constants are from frozen waves at 5 distinct wavevectors, on a superlattice that is at least 17 Å across. One more wave was calculated, where the interpolation was imaginary. 2 further waves were calculated apart, and the interpolation doesn't use them.", "It isn't settled whether any mode is imaginary. The lowest calculated mode is 9i cm⁻¹ at the zone-boundary point q = (1, 0, 0). That mode's stiffness is within the calculation's noise of zero. It has 64% of its kinetic energy on F and 34% on Xe. F moves furthest.", "The sums over the modes don't count as values, since they need every mode to be real, which is in doubt. With every imaginary mode taken as a real one of the same size, the sums over the zone give a mean frequency of 262 cm⁻¹, a zero-point energy of 48.6 meV per atom, and at 298 K an entropy of 32.9 and a heat capacity of 20.9 J/(K·mol of atoms). The lowest gap in the spectrum runs from 147 to 202 cm⁻¹.", "The dispersion's lines are in the reciprocal axes of the conventional cell, and run from Γ up to the wave that doubles the primitive cell. A point with * is interpolated, which is least sure for the lowest branches, and can make a real mode imaginary. At ζ = 0 the longitudinal modes have their shift for that direction. A mode with * that lies below the lowest calculated one may be the interpolation's own error. Here the interpolation may well make the lowest modes too soft."]}, "run_times": {"this_property": ["Our DFT code, r²SCAN single point, 2 runs (30 atoms): 24 s (3×3×3 k-mesh) and 29 s (32 k-points) on 4 vCPUs (AMD EPYC).", "Our DFT code, r²SCAN single point, 175 runs: from 10 s (30 atoms, 32 k-points) to 4.8 min (240 atoms, 9 k-points) on 16 vCPUs, summing to 2.5 h.", "Our DFT code, r²SCAN DFPT permittivity and Born charges with their ground state (30 atoms, 16 k-points, further k-points of its own for the field's response): 38 s on 16 vCPUs (AMD EPYC).", "phonopy, phonon spectrum and thermal properties from given force constants (30 atoms): 8 s on 4 vCPUs (AMD EPYC).", "phonopy, phonon density of states from given force constants (30 atoms): 4 s on 4 vCPUs (AMD EPYC).", "phonopy, phonon dispersion from given force constants (30 atoms): 3 s on 4 vCPUs (AMD EPYC).", "Together these used 41 vCPU-hours."]}}